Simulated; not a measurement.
{"material": "amorphous SiO₂/largely crystalline HfO₂ with an oxide layer of 75% Cs and 25% Pb", "family": "dipole layers between amorphous silica and largely crystalline hafnia", "design": {"dopant": "Cs", "codopant": "Pb", "share": 25}, "added_cations_1e14_per_cm2": {"Cs": 5.44, "Pb": 1.81}, "method": "Learned potentials made this structure. NEP89 quenched the two films, and PET-MAD relaxed them, and then, with every mass set to 25 u, melted the middle of the stack at 5000 K, held it at 3200 K for 4.5 ps, cooled it to 1400 K in 9 ps and then to 100 K, and relaxed it. r²SCAN at 500 eV (PAW, Γ point, dipole correction) then relaxed it for up to 12 steps, towards 0.12 eV/Å. Atoms tagged 0 stayed where the potentials put them, and those tagged 2 moved as one body. The undoped stacks' and crystalline oxides' values were calculated beforehand in the DFT code, with the same PAW files. A threshold shift is the vacuum step of a blank, which is the same stack with a layer of HfO₂, less this stack's.", "check_against_measurements": "This method missed its check: for six elements, differences between mean shifts were 0.32 V off, where 0.25 was allowed and predicting no change gives 0.44. That supports a large change's direction, and not its size. The other quantities are unchecked. No measured shift was compared for Cs. No measured shift was compared for Pb.", "limits": "There is no silicon channel, gate metal or fixed charge, and the layer was put at the interface by hand. The potentials have no explicit long-range electrostatics. PET-MAD's energies favour large dipoles more than r²SCAN's do, so it probably exaggerates differences between layers. The slab's free faces can set its gap. The melt's height is fixed by an assumed volume for each oxide, which the added thickness mostly repeats.", "note": "This is one small glass. Its step scatters from glass to glass by 0.6 to 1.2 V, depending on the layer, so only the mean of many is a prediction. A state's shares are as the DFT code divides it among the atoms, and another division would give other shares.", "zero_of_the_shifts": "The blank only adds HfO₂ to HfO₂, which should shift nothing, yet its vacuum step lies 0.26 ± 0.05 V from that of the stack with no layer, for an unknown cause. So the zero of these shifts is unsure by about that much, and those from the blank were mostly more negative than the measured ones.", "threshold_shift_of_all_cells_V": {"mean": -2.036, "standard_error": 0.105, "cells": 127, "mean_from_the_stack_with_no_layer": -1.767}, "r2SCAN": {"vacuum_step_hafnia_less_silica_eV": 1.286, "slab_gap_eV": 2.589, "highest_filled_state_shares": {"Si": 0.0, "O": 0.94, "Hf": 0.05, "Cs": 0.0, "Pb": 0.0}, "lowest_empty_state_shares": {"Si": 0.2, "O": 0.65, "Hf": 0.01, "Cs": 0.08, "Pb": 0.06}, "threshold_shift_V": -2.446, "largest_force_left_eV_per_angstrom": 0.143, "dopants": {"Cs": {"effective_coordination_number": 4.84, "oxygen_bond_angstrom": 3.01, "share_of_its_oxygens_on_Si": 0.48, "share_of_its_oxygens_on_Hf": 0.52}, "Pb": {"effective_coordination_number": 2.96, "oxygen_bond_angstrom": 2.178, "share_of_its_oxygens_on_Si": 0.0, "share_of_its_oxygens_on_Hf": 1.0}}, "Si_O_Si_bridges": 47, "oxygens_on_one_Si": 2, "O_O_bonds": 0}, "structure_from_the_learned_potentials": {"cell_angstrom": [10.5, 10.5, 31.0], "elements": "Si Si O O Si O Si O Si Si O O O O O O Si O O Si O O Si O O O O O Si O O O O Si O O Si Si O O Si O Si Si O O Si Si O O O O O O Si O O O O O O O Si O O Si O Si Si O O Si O O O O O O Hf O Hf O O O Hf O O O O O O O Hf O O Hf O O O Hf O Hf Hf Hf Hf O Hf O Hf Hf O Hf O O O O O Hf O O Hf Hf O O Hf Hf O O O O O O O O O Hf Hf O O O Hf O Hf Hf Cs Pb Cs O Cs Cs O Cs Pb O O Cs O", "tags": "0101000011100001110111100100111111100110000111000101011000111001111011102221111221112111112212221111212212212112212121122121211112111222112111121111111111111", "positions_angstrom": [[4.026, 0.804, 6.36], [8.098, 3.712, 12.097], [7.85, 9.579, 5.514], [7.71, 6.672, 10.157], [6.425, 9.243, 6.272], [7.815, 1.216, 8.728], [9.622, 6.257, 6.189], [5.628, 2.714, 9.007], [4.803, 7.897, 11.079], [2.778, 2.508, 10.783], [1.34, 5.492, 11.888], [0.784, 2.546, 5.669], [5.471, 4.987, 5.72], [0.204, 5.222, 5.489], [9.85, 6.064, 7.808], [5.342, 7.686, 9.563], [6.871, 2.017, 9.775], [1.886, 10.066, 9.905], [6.724, 6.075, 7.781], [6.372, 6.451, 9.272], [10.397, 4.408, 9.967], [3.634, 3.847, 10.455], [0.481, 4.172, 11.461], [9.876, 7.841, 5.842], [8.093, 5.905, 5.68], [4.635, 9.445, 11.485], [2.8, 4.302, 5.608], [1.184, 4.244, 7.682], [7.511, 6.808, 11.758], [6.156, 0.955, 10.755], [1.608, 6.244, 9.375], [2.243, 2.055, 9.36], [5.575, 0.747, 13.274], [4.736, 4.031, 9.267], [5.648, 5.165, 9.946], [3.598, 0.368, 7.893], [8.024, 10.09, 8.637], [1.875, 6.708, 10.909], [5.945, 7.234, 12.081], [4.524, 2.376, 6.204], [1.084, 0.961, 5.972], [5.212, 10.276, 5.888], [9.383, 9.387, 6.084], [8.707, 9.544, 11.623], [9.709, 3.75, 12.373], [3.732, 1.498, 11.582], [1.238, 4.073, 6.07], [2.177, 0.593, 8.682], [4.113, 4.438, 7.861], [7.614, 0.898, 15.107], [6.049, 7.687, 5.873], [3.443, 7.018, 11.291], [2.629, 0.649, 5.492], [8.081, 9.485, 10.131], [7.178, 1.088, 13.634], [6.734, 9.429, 7.874], [9.28, 9.691, 7.689], [1.032, 0.646, 7.56], [7.719, 3.14, 10.62], [1.521, 2.937, 11.714], [10.198, 10.115, 11.482], [10.432, 10.447, 5.391], [4.257, 4.004, 6.303], [8.489, 8.012, 12.252], [7.387, 2.709, 13.15], [1.262, 9.616, 11.386], [2.016, 10.033, 12.686], [0.467, 5.274, 8.702], [4.993, 0.499, 11.775], [3.886, 1.446, 18.946], [1.02, 7.997, 11.24], [6.55, 6.152, 6.187], [5.515, 9.85, 24.797], [7.981, 8.431, 23.455], [2.966, 9.974, 24.911], [4.031, 3.108, 20.805], [2.79, 3.177, 17.159], [9.143, 8.552, 19.094], [2.583, 3.115, 19.318], [10.488, 10.002, 24.954], [9.817, 1.428, 24.601], [3.911, 4.892, 19.004], [0.237, 8.268, 22.893], [7.002, 6.152, 21.398], [9.584, 4.765, 24.468], [1.335, 8.378, 19.12], [4.018, 10.242, 20.801], [0.251, 4.94, 22.846], [4.192, 6.687, 20.761], [0.284, 1.258, 22.929], [3.077, 6.632, 24.838], [8.005, 4.579, 23.284], [5.275, 1.374, 20.551], [0.581, 3.09, 24.747], [8.45, 6.457, 24.928], [6.737, 10.036, 23.228], [9.469, 3.062, 21.391], [9.13, 1.166, 19.268], [5.394, 4.973, 22.842], [5.099, 4.872, 20.723], [5.545, 1.375, 22.992], [5.085, 8.518, 20.637], [4.22, 8.314, 24.349], [1.91, 3.086, 23.222], [7.956, 10.13, 19.709], [2.733, 8.341, 22.935], [1.622, 10.037, 23.304], [2.573, 10.333, 17.17], [4.272, 1.128, 24.602], [10.441, 1.342, 20.756], [1.498, 6.629, 21.088], [9.642, 8.106, 24.506], [0.39, 6.517, 24.81], [5.464, 8.301, 22.689], [2.81, 4.879, 22.994], [6.423, 0.803, 18.988], [5.798, 1.818, 25.609], [2.702, 6.742, 19.213], [8.004, 6.564, 17.353], [8.668, 3.037, 25.31], [6.946, 6.406, 23.411], [0.251, 4.933, 20.687], [8.056, 0.947, 23.88], [6.651, 8.277, 19.448], [4.34, 5.015, 24.503], [7.951, 6.64, 19.234], [9.482, 6.658, 20.86], [1.342, 10.08, 21.14], [3.857, 8.478, 18.989], [3.496, 3.092, 24.672], [1.439, 3.172, 21.148], [2.773, 6.576, 17.172], [1.411, 4.901, 19.094], [5.569, 6.844, 24.785], [2.75, 1.223, 23.08], [1.704, 6.541, 23.24], [7.921, 4.238, 21.051], [6.558, 10.206, 21.25], [6.028, 4.37, 25.289], [1.342, 1.429, 19.266], [2.554, 10.151, 19.219], [6.527, 2.948, 21.113], [0.0, 8.396, 20.678], [6.857, 2.884, 24.37], [4.637, 4.521, 13.152], [4.122, 4.948, 16.838], [0.352, 1.306, 14.344], [9.11, 4.73, 19.467], [6.531, 8.876, 16.595], [3.159, 8.627, 14.94], [6.586, 4.94, 19.381], [8.016, 3.043, 17.34], [4.042, 1.37, 16.759], [9.296, 10.058, 21.25], [7.647, 5.284, 12.377], [10.498, 7.408, 16.63], [7.996, 0.11, 12.593]]}, "structure_after_r2SCAN": {"cell_angstrom": [10.5, 10.5, 31.0], "elements": "Si Si O O Si O Si O Si Si O O O O O O Si O O Si O O Si O O O O O Si O O O O Si O O Si Si O O Si O Si Si O O Si Si O O O O O O Si O O O O O O O Si O O Si O Si Si O O Si O O O O O O Hf O Hf O O O Hf O O O O O O O Hf O O Hf O O O Hf O Hf Hf Hf Hf O Hf O Hf Hf O Hf O O O O O Hf O O Hf Hf O O Hf Hf O O O O O O O O O Hf Hf O O O Hf O Hf Hf Cs Pb Cs O Cs Cs O Cs Pb O O Cs O", "tags": "0101000011100001110111100100111111100110000111000101011000111001111011102221111221112111112212221111212212212112212121122121211112111222112111121111111111111", "positions_angstrom": [[4.026, 0.804, 6.36], [8.105, 3.707, 12.106], [7.85, 9.579, 5.514], [7.731, 6.625, 10.153], [6.425, 9.243, 6.272], [7.815, 1.216, 8.728], [9.622, 6.257, 6.189], [5.628, 2.714, 9.007], [4.818, 7.898, 11.06], [2.777, 2.496, 10.846], [1.318, 5.532, 11.877], [0.784, 2.546, 5.669], [5.471, 4.987, 5.72], [0.204, 5.222, 5.489], [9.85, 6.064, 7.808], [5.38, 7.696, 9.545], [6.871, 2.015, 9.786], [1.876, 9.935, 9.753], [6.724, 6.075, 7.781], [6.384, 6.44, 9.283], [10.432, 4.388, 9.955], [3.607, 3.838, 10.434], [0.495, 4.181, 11.475], [9.876, 7.841, 5.842], [8.093, 5.905, 5.68], [4.619, 9.445, 11.455], [2.8, 4.302, 5.608], [1.184, 4.244, 7.682], [7.519, 6.793, 11.757], [6.18, 0.92, 10.735], [1.543, 6.316, 9.378], [2.211, 1.999, 9.44], [5.624, 0.707, 13.259], [4.725, 4.023, 9.281], [5.635, 5.166, 9.939], [3.598, 0.368, 7.893], [8.024, 10.09, 8.637], [1.881, 6.743, 10.923], [5.963, 7.253, 12.057], [4.524, 2.376, 6.204], [1.084, 0.961, 5.972], [5.212, 10.276, 5.888], [9.383, 9.387, 6.084], [8.696, 9.532, 11.581], [9.703, 3.799, 12.356], [3.84, 1.565, 11.584], [1.238, 4.073, 6.07], [2.177, 0.593, 8.682], [4.113, 4.438, 7.861], [7.576, 0.89, 15.127], [6.049, 7.687, 5.873], [3.476, 6.99, 11.22], [2.629, 0.649, 5.492], [7.997, 9.451, 10.112], [7.221, 1.068, 13.632], [6.734, 9.429, 7.874], [9.28, 9.691, 7.689], [1.032, 0.646, 7.56], [7.705, 3.146, 10.623], [1.545, 2.979, 11.752], [10.155, 10.064, 11.244], [10.432, 10.447, 5.391], [4.257, 4.004, 6.303], [8.512, 7.996, 12.226], [7.404, 2.692, 13.15], [1.243, 9.698, 11.281], [1.985, 10.389, 12.446], [0.467, 5.274, 8.702], [5.022, 0.486, 11.776], [3.236, 2.109, 18.738], [1.134, 8.058, 11.383], [6.55, 6.152, 6.187], [4.857, 10.51, 24.522], [7.322, 9.09, 23.18], [2.307, 10.633, 24.635], [3.383, 3.773, 20.586], [2.103, 3.756, 16.924], [8.476, 9.221, 18.789], [1.94, 3.77, 19.112], [9.83, 10.661, 24.678], [9.158, 2.087, 24.325], [3.238, 5.543, 18.718], [-0.436, 8.925, 22.603], [6.35, 6.839, 21.118], [8.925, 5.424, 24.192], [0.668, 9.059, 18.849], [3.367, 10.868, 20.561], [-0.406, 5.596, 22.556], [3.511, 7.336, 20.503], [-0.389, 1.918, 22.641], [2.418, 7.291, 24.563], [7.346, 5.239, 23.008], [4.627, 2.021, 20.324], [-0.078, 3.75, 24.472], [7.791, 7.116, 24.653], [6.078, 10.695, 22.952], [8.812, 3.724, 21.089], [8.506, 1.813, 18.908], [4.755, 5.611, 22.561], [4.424, 5.544, 20.464], [4.886, 2.034, 22.716], [4.448, 9.148, 20.375], [3.562, 8.973, 24.074], [1.251, 3.746, 22.946], [7.291, 10.795, 19.395], [2.074, 9.0, 22.659], [0.963, 10.696, 23.029], [1.988, 10.999, 16.951], [3.613, 1.787, 24.326], [9.776, 2.007, 20.468], [0.824, 7.286, 20.795], [8.984, 8.766, 24.23], [-0.269, 7.176, 24.534], [4.809, 8.958, 22.415], [2.152, 5.538, 22.719], [5.739, 1.464, 18.71], [5.139, 2.477, 25.334], [1.997, 7.396, 18.987], [7.339, 7.16, 17.073], [8.009, 3.696, 25.034], [6.288, 7.065, 23.136], [-0.438, 5.574, 20.411], [7.397, 1.606, 23.604], [5.992, 8.924, 19.154], [3.681, 5.674, 24.228], [7.306, 7.292, 18.963], [8.827, 7.33, 20.549], [0.682, 10.747, 20.858], [3.196, 9.104, 18.729], [2.838, 3.751, 24.397], [0.773, 3.794, 20.871], [1.926, 7.196, 16.939], [0.748, 5.509, 18.85], [4.91, 7.503, 24.51], [2.092, 1.882, 22.805], [1.045, 7.2, 22.965], [7.245, 4.892, 20.811], [5.91, 10.855, 20.962], [5.37, 5.029, 25.014], [0.692, 2.067, 18.974], [1.929, 10.782, 19.038], [5.891, 3.575, 20.819], [-0.675, 9.067, 20.4], [6.199, 3.544, 24.094], [4.67, 4.481, 13.225], [3.261, 5.604, 16.534], [-0.378, 2.056, 16.263], [8.418, 5.379, 19.203], [5.788, 9.377, 16.334], [2.474, 9.117, 14.879], [5.906, 5.616, 19.13], [6.976, 3.807, 17.176], [3.481, 1.999, 16.578], [8.626, 10.741, 20.936], [7.626, 5.276, 12.383], [9.702, 8.363, 16.289], [8.045, 0.093, 12.591]]}, "run_times": ["melt and quench of 2 cells with the learned potential PET-MAD, 64 runs (157 atoms): 2,016 to 4,639 s each on 4 vCPUs (AMD EPYC, Intel Xeon).", "r²SCAN relaxation, 127 runs (157 atoms): 111 to 1,214 s each on 16 vCPUs (AMD EPYC, Intel Xeon).", "HSE06 single point, 4 runs (157 atoms): 427 to 659 s each on 16 vCPUs (AMD EPYC)."]}